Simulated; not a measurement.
{"material": "amorphous SiO₂/largely crystalline HfO₂ with an oxide layer of 75% Sr and 25% Sc", "family": "dipole layers between amorphous silica and largely crystalline hafnia", "design": {"dopant": "Sc", "codopant": "Sr", "share": 75}, "added_cations_1e14_per_cm2": {"Sc": 1.81, "Sr": 5.44}, "method": "Learned potentials made this structure. NEP89 quenched the two films, and PET-MAD relaxed them, and then, with every mass set to 25 u, melted the middle of the stack at 5000 K, held it at 3200 K for 4.5 ps, cooled it to 1400 K in 9 ps and then to 100 K, and relaxed it. r²SCAN at 500 eV (PAW, Γ point, dipole correction) then relaxed it for up to 12 steps, towards 0.12 eV/Å. Atoms tagged 0 stayed where the potentials put them, and those tagged 2 moved as one body. The undoped stacks' and crystalline oxides' values were calculated beforehand in the DFT code, with the same PAW files. A threshold shift is the vacuum step of a blank, which is the same stack with a layer of HfO₂, less this stack's.", "check_against_measurements": "This method missed its check: for six elements, differences between mean shifts were 0.32 V off, where 0.25 was allowed and predicting no change gives 0.44. That supports a large change's direction, and not its size. The other quantities are unchecked. Measured with Sc alone, in other stacks: −0.05 V for a whole film of its oxide, with fixed charge taken out (Adachi et al., ECS Transactions 11(4), 157, 2007). Measured with Sr alone, in other stacks: the most negative of five caps of unknown dose (Kirsch et al., Applied Physics Letters, 2008), whose shifts were 0.25 to 0.6 V in size (Sivasubramani et al., VLSI Symposium 2007).", "limits": "There is no silicon channel, gate metal or fixed charge, and the layer was put at the interface by hand. The potentials have no explicit long-range electrostatics. PET-MAD's energies favour large dipoles more than r²SCAN's do, so it probably exaggerates differences between layers. The slab's free faces can set its gap. The melt's height is fixed by an assumed volume for each oxide, which the added thickness mostly repeats.", "note": "This is one small glass. Its step scatters from glass to glass by 0.6 to 1.2 V, depending on the layer, so only the mean of many is a prediction. A state's shares are as the DFT code divides it among the atoms, and another division would give other shares.", "zero_of_the_shifts": "The blank only adds HfO₂ to HfO₂, which should shift nothing, yet its vacuum step lies 0.26 ± 0.05 V from that of the stack with no layer, for an unknown cause. So the zero of these shifts is unsure by about that much, and those from the blank were mostly more negative than the measured ones.", "threshold_shift_of_all_cells_V": {"mean": -0.955, "standard_error": 0.077, "cells": 127, "mean_from_the_stack_with_no_layer": -0.691}, "r2SCAN": {"vacuum_step_hafnia_less_silica_eV": -1.036, "slab_gap_eV": 4.088, "highest_filled_state_shares": {"O": 0.94, "Si": 0.0, "Hf": 0.05, "Sr": 0.0, "Sc": 0.0}, "lowest_empty_state_shares": {"O": 0.46, "Si": 0.03, "Hf": 0.37, "Sr": 0.13, "Sc": 0.01}, "threshold_shift_V": -0.754, "largest_force_left_eV_per_angstrom": 0.077, "dopants": {"Sc": {"effective_coordination_number": 4.47, "oxygen_bond_angstrom": 2.047, "share_of_its_oxygens_on_Si": 0.5, "share_of_its_oxygens_on_Hf": 0.38}, "Sr": {"effective_coordination_number": 5.01, "oxygen_bond_angstrom": 2.528, "share_of_its_oxygens_on_Si": 0.56, "share_of_its_oxygens_on_Hf": 0.44}}, "Si_O_Si_bridges": 41, "oxygens_on_one_Si": 14, "O_O_bonds": 0}, "structure_from_the_learned_potentials": {"cell_angstrom": [10.5, 10.5, 29.0], "elements": "O O Si O Si O Si O O O O Si O Si O O Si O O O O O O Si O O O O Si O O O Si Si Si O O Si O O Si O Si O O Si Si O O Si O Si Si O Si Si O O O O O O O O O O O Si O O Si Si Hf O O Hf O Hf Hf O O O O O O Hf O Hf O O O O O Hf Hf O Hf Hf O O Hf Hf O O Hf Hf Hf O O Hf O Hf O O O O O O Hf Hf O O O Hf O Hf O O O O O O O O O O O O Hf O O O Hf Hf Sr O O O Sc O O Sr Sr Sr O O Sc O Sr Sr O", "tags": "11100011000100101010111111001111011110100100110001010000101110011011010122222211221222221121222212211121121121211122221212121121112111112112112111111111111111111", "positions_angstrom": [[6.93, 3.0, 10.594], [2.852, 5.186, 9.886], [1.552, 5.736, 10.543], [10.055, 2.446, 9.054], [4.059, 4.326, 6.104], [10.076, 6.903, 7.896], [5.416, 7.996, 11.574], [8.292, 0.237, 16.032], [9.13, 8.247, 6.017], [6.52, 6.773, 7.859], [8.006, 0.011, 5.949], [3.735, 0.09, 12.021], [5.602, 4.932, 6.038], [1.937, 6.441, 5.796], [1.21, 7.21, 9.868], [5.473, 0.71, 6.686], [3.365, 5.91, 12.909], [7.048, 4.171, 8.091], [6.881, 7.519, 12.108], [9.766, 10.467, 7.802], [9.098, 0.474, 10.363], [5.522, 8.088, 9.956], [1.765, 2.18, 10.242], [3.138, 1.606, 9.551], [5.353, 5.067, 9.682], [8.155, 8.09, 16.337], [3.003, 5.303, 5.258], [2.064, 6.485, 7.421], [9.187, 1.036, 11.933], [3.047, 6.345, 14.37], [4.132, 2.861, 9.657], [4.313, 6.909, 12.041], [3.913, 1.186, 6.53], [8.123, 6.882, 11.18], [6.822, 4.301, 9.742], [3.472, 0.264, 10.407], [1.848, 6.073, 12.106], [9.46, 9.825, 6.312], [7.713, 5.404, 10.63], [7.665, 1.368, 8.144], [1.809, 9.397, 6.054], [8.129, 7.832, 9.825], [6.841, 5.403, 7.036], [6.835, 9.361, 8.062], [9.481, 6.854, 11.99], [0.343, 2.918, 10.347], [6.793, 7.977, 8.918], [0.389, 10.054, 5.528], [3.007, 0.001, 5.821], [6.631, 7.345, 16.158], [3.948, 2.685, 5.812], [4.014, 4.388, 9.141], [1.074, 7.456, 8.257], [0.328, 6.162, 5.491], [9.141, 1.09, 8.818], [9.542, 6.713, 6.369], [2.487, 10.115, 12.916], [3.537, 4.511, 7.585], [6.133, 6.94, 17.696], [5.628, 8.31, 15.386], [0.442, 4.55, 10.497], [3.166, 1.264, 7.976], [1.465, 8.93, 7.616], [10.024, 2.52, 11.708], [5.07, 2.898, 14.396], [2.218, 7.992, 5.292], [10.258, 0.144, 12.781], [8.308, 9.568, 17.138], [8.254, 5.712, 6.256], [4.976, 9.479, 12.188], [6.946, 0.243, 7.192], [3.788, 2.853, 13.451], [9.883, 8.85, 23.305], [2.88, 2.353, 21.736], [8.129, 4.757, 23.731], [8.132, 0.942, 22.216], [9.878, 2.355, 21.733], [4.63, 0.942, 22.219], [4.54, 5.428, 18.2], [0.729, 3.573, 19.474], [2.88, 7.6, 21.719], [1.131, 9.994, 23.737], [4.962, 9.107, 19.674], [8.134, 9.999, 23.737], [9.882, 5.073, 21.917], [6.382, 8.851, 23.309], [6.38, 10.327, 21.927], [1.133, 6.188, 22.199], [8.063, 1.159, 20.136], [7.369, 3.019, 15.494], [4.628, 9.998, 23.742], [1.117, 1.037, 20.083], [9.886, 7.601, 21.717], [2.882, 3.606, 23.317], [6.381, 3.609, 23.312], [8.129, 2.313, 23.688], [2.643, 2.542, 19.626], [9.88, 3.607, 23.315], [9.883, 10.327, 21.921], [3.256, 9.689, 17.949], [5.632, 2.89, 16.446], [6.6, 7.873, 19.597], [4.633, 2.311, 23.693], [0.782, 6.351, 20.108], [5.121, 0.178, 18.202], [1.132, 0.942, 22.215], [9.838, 2.0, 19.635], [8.246, 6.287, 20.068], [1.131, 7.552, 23.675], [9.971, 8.065, 19.614], [1.132, 4.751, 23.733], [1.269, 0.036, 17.839], [4.23, 1.576, 12.483], [8.212, 8.85, 20.054], [6.381, 5.074, 21.911], [8.134, 7.558, 23.67], [6.377, 2.353, 21.732], [2.883, 5.071, 21.919], [3.171, 8.111, 19.454], [8.132, 6.191, 22.197], [10.404, 2.404, 14.911], [4.633, 4.755, 23.733], [10.22, 1.51, 17.751], [2.881, 8.849, 23.307], [1.349, 10.219, 15.848], [9.129, 5.954, 16.32], [1.127, 2.308, 23.69], [6.862, 9.52, 17.963], [4.737, 6.543, 20.034], [6.594, 1.688, 17.973], [6.383, 7.604, 21.718], [7.238, 5.981, 15.5], [9.825, 6.748, 18.032], [3.16, 6.945, 17.862], [3.346, 4.265, 19.222], [9.516, 4.271, 17.315], [4.635, 7.557, 23.67], [4.93, 0.932, 16.317], [6.68, 2.707, 19.655], [2.881, 10.325, 21.923], [8.498, 3.593, 19.72], [4.634, 1.499, 19.816], [4.632, 6.19, 22.198], [9.833, 5.089, 19.314], [1.688, 3.804, 16.53], [6.088, 4.099, 18.323], [3.777, 4.324, 12.654], [2.312, 2.615, 14.049], [8.992, 2.196, 16.251], [4.136, 4.286, 16.569], [2.419, 1.761, 17.823], [6.932, 3.473, 12.926], [0.636, 8.553, 12.044], [6.403, 0.047, 14.428], [1.287, 8.968, 19.355], [9.714, 9.478, 17.955], [1.069, 0.882, 14.258], [7.85, 1.242, 12.756], [0.332, 4.371, 13.331], [3.203, 8.299, 15.77], [0.074, 5.735, 15.132]]}, "structure_after_r2SCAN": {"cell_angstrom": [10.5, 10.5, 29.0], "elements": "O O Si O Si O Si O O O O Si O Si O O Si O O O O O O Si O O O O Si O O O Si Si Si O O Si O O Si O Si O O Si Si O O Si O Si Si O Si Si O O O O O O O O O O O Si O O Si Si Hf O O Hf O Hf Hf O O O O O O Hf O Hf O O O O O Hf Hf O Hf Hf O O Hf Hf O O Hf Hf Hf O O Hf O Hf O O O O O O Hf Hf O O O Hf O Hf O O O O O O O O O O O O Hf O O O Hf Hf Sr O O O Sc O O Sr Sr Sr O O Sc O Sr Sr O", "tags": "11100011000100101010111111001111011110100100110001010000101110011011010122222211221222221121222212211121121121211122221212121121112111112112112111111111111111111", "positions_angstrom": [[6.964, 2.984, 10.555], [2.855, 5.166, 9.885], [1.564, 5.773, 10.52], [10.055, 2.446, 9.054], [4.059, 4.326, 6.104], [10.076, 6.903, 7.896], [5.502, 8.013, 11.577], [8.502, 0.362, 15.827], [9.13, 8.247, 6.017], [6.52, 6.773, 7.859], [8.006, 0.011, 5.949], [3.816, 0.08, 11.984], [5.602, 4.932, 6.038], [1.937, 6.441, 5.796], [1.224, 7.214, 9.852], [5.473, 0.71, 6.686], [3.432, 5.926, 12.883], [7.048, 4.171, 8.091], [6.98, 7.556, 12.078], [9.766, 10.467, 7.802], [9.134, 0.468, 10.346], [5.537, 8.071, 9.959], [1.804, 2.184, 10.212], [3.174, 1.597, 9.547], [5.356, 5.068, 9.675], [8.359, 8.226, 16.094], [3.003, 5.303, 5.258], [2.064, 6.485, 7.421], [9.34, 0.966, 11.91], [3.024, 6.354, 14.337], [4.171, 2.853, 9.64], [4.407, 6.947, 12.095], [3.913, 1.186, 6.53], [8.18, 6.878, 11.123], [6.818, 4.297, 9.729], [3.504, 0.248, 10.387], [1.929, 6.081, 12.079], [9.46, 9.825, 6.312], [7.706, 5.395, 10.625], [7.665, 1.368, 8.144], [1.809, 9.397, 6.054], [8.15, 7.811, 9.773], [6.841, 5.403, 7.036], [6.835, 9.361, 8.062], [9.545, 6.777, 11.904], [0.383, 2.917, 10.32], [6.793, 7.977, 8.918], [0.389, 10.054, 5.528], [3.007, 0.001, 5.821], [6.839, 7.465, 15.934], [3.948, 2.685, 5.812], [4.018, 4.383, 9.14], [1.074, 7.456, 8.257], [0.328, 6.162, 5.491], [9.141, 1.09, 8.818], [9.542, 6.713, 6.369], [2.647, 10.099, 12.976], [3.537, 4.511, 7.585], [6.382, 7.046, 17.474], [5.812, 8.407, 15.178], [0.479, 4.545, 10.522], [3.166, 1.264, 7.976], [1.465, 8.93, 7.616], [10.138, 2.48, 11.711], [5.376, 2.901, 14.192], [2.218, 7.992, 5.292], [10.405, 0.06, 12.74], [8.52, 9.692, 16.924], [8.254, 5.712, 6.256], [5.089, 9.512, 12.15], [6.946, 0.243, 7.192], [4.004, 2.874, 13.369], [10.14, 8.942, 23.063], [3.136, 2.445, 21.494], [8.385, 4.849, 23.49], [8.388, 1.034, 21.975], [10.134, 2.447, 21.491], [4.887, 1.034, 21.978], [4.788, 5.55, 17.941], [0.978, 3.659, 19.258], [3.136, 7.692, 21.478], [1.388, 10.086, 23.495], [5.19, 9.2, 19.47], [8.391, 10.091, 23.496], [10.138, 5.165, 21.675], [6.638, 8.943, 23.067], [6.636, 10.419, 21.686], [1.39, 6.28, 21.958], [8.325, 1.268, 19.903], [7.659, 3.234, 15.364], [4.884, 10.09, 23.5], [1.38, 1.126, 19.844], [10.143, 7.693, 21.475], [3.138, 3.698, 23.076], [6.637, 3.701, 23.071], [8.386, 2.405, 23.447], [2.886, 2.638, 19.398], [10.136, 3.699, 23.073], [10.139, 10.419, 21.679], [3.487, 9.779, 17.743], [5.916, 3.004, 16.245], [6.836, 7.982, 19.377], [4.889, 2.403, 23.451], [1.035, 6.445, 19.847], [5.343, 0.283, 18.002], [1.388, 1.034, 21.973], [10.098, 2.097, 19.408], [8.538, 6.393, 19.81], [1.388, 7.644, 23.434], [10.183, 8.153, 19.384], [1.388, 4.843, 23.491], [1.495, 0.096, 17.659], [4.306, 1.583, 12.392], [8.433, 8.956, 19.84], [6.638, 5.166, 21.67], [8.391, 7.65, 23.429], [6.633, 2.445, 21.491], [3.14, 5.163, 21.677], [3.402, 8.197, 19.232], [8.388, 6.283, 21.956], [10.594, 2.448, 14.686], [4.889, 4.847, 23.492], [10.492, 1.606, 17.53], [3.138, 8.941, 23.066], [1.499, 10.194, 15.677], [9.323, 6.125, 16.051], [1.384, 2.4, 23.448], [7.08, 9.625, 17.746], [4.964, 6.605, 19.794], [6.842, 1.784, 17.759], [6.64, 7.696, 21.477], [7.431, 6.106, 15.27], [10.059, 6.882, 17.763], [3.419, 7.069, 17.62], [3.456, 4.346, 18.745], [9.947, 4.435, 16.942], [4.891, 7.65, 23.429], [5.146, 1.047, 16.136], [6.95, 2.799, 19.43], [3.138, 10.418, 21.682], [8.771, 3.688, 19.335], [4.882, 1.614, 19.597], [4.888, 6.282, 21.956], [10.125, 5.19, 19.0], [2.089, 3.86, 16.41], [6.292, 4.199, 18.152], [3.88, 4.362, 12.627], [2.577, 2.634, 14.084], [9.248, 2.295, 16.064], [4.493, 4.458, 16.256], [2.678, 1.811, 17.62], [7.271, 3.551, 12.806], [0.559, 8.151, 13.036], [6.525, 0.139, 14.239], [1.517, 9.051, 19.145], [9.918, 9.588, 17.753], [1.28, 0.897, 14.108], [8.012, 1.242, 12.726], [0.5, 4.36, 13.277], [3.426, 8.432, 15.557], [0.06, 6.264, 14.634]]}, "run_times": ["melt and quench of 2 cells with the learned potential PET-MAD, 64 runs (161 atoms): 1,983 to 5,101 s each on 4 vCPUs (AMD EPYC, Intel Xeon).", "r²SCAN relaxation, 127 runs (161 atoms): 94 to 748 s each on 16 vCPUs (AMD EPYC, Intel Xeon).", "HSE06 single point, 4 runs (161 atoms): 388 to 964 s each on 16 vCPUs (AMD EPYC, Intel Xeon)."]}